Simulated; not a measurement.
{"formula": "Ba2Cu3AuSb4", "space_group": "P-4m2", "property": "optical response and colour of a metal", "method": {"name": "r²SCAN", "program": "dft", "known_error": "In our tests on 21 metals, its reflectance near 633 nm missed the measured one by 4 percentage points in the median, but by 19 to 28 in copper, TiN and AuAl₂, and in an earlier test by 38 in VN."}, "notes": ["The spectrum is that of independent particles, without local fields or spin–orbit coupling. The free electrons' damping isn't calculated, but taken as 0.1 eV. The transitions between bands are smeared by 0.1 eV, and their lifetimes, which would smooth peaks and dips, are left out.", "A reflectance is a flat surface's at normal incidence, and the colour is that of its mirror reflection in daylight. They and ε are means over polarisations. The film is free-standing and has that mean ε, and the sunlight is AM1.5G. The sphere is far smaller than the wavelength, and a value for a range is a mean over photon energy. The dip is the lowest clear local minimum from 390 to 750 nm, and its place is only rough.", "r²SCAN puts the filled d bands of Cu too high, so any transitions from them begin too low, in a true metal by some tenths of an eV.", "The lowest plasmon is taken as the first energy at which ε₁ rises through zero with an ε₂ under 2, or under 5 if that zero is sharp. The strongest peak of energy loss can lie far higher. Over 8 eV ε₁ often grazes zero, so the plasmon can be many eV wide, and another zero could have counted. Its energy hasn't been tested against measurement."], "structure": {"cell": {"a": 4.763, "c": 10.76}, "sites": [["Ba", "2g", 0, 0.5, 0.243], ["Cu", "1a", 0, 0, 0], ["Cu", "2g", 0, 0.5, 0.621], ["Au", "1b", 0.5, 0.5, 0], ["Sb", "1c", 0.5, 0.5, 0.5], ["Sb", "1d", 0, 0, 0.5], ["Sb", "2g", 0, 0.5, 0.8667]], "relaxed_in": "r²SCAN", "starting_structure": "a calculated one from the Alexandria database"}, "values": {"unscreened_plasma_energy_of_free_electrons_eV": 4.35, "least_unscreened_plasma_energy_over_polarisations_eV": 2.31, "polarisation_of_plasmon_and_onset": "across c", "lowest_plasmon_eV": 12.16, "interband_onset_eV": null, "reflectance_percent": {"450 nm": 49, "550 nm": 46, "633 nm": 38, "650 nm": 37}, "permittivity_at_633_nm": {"ε1": 9.1, "ε2": 10}, "dip_in_reflectance": {"wavelength_nm": 730, "reflectance_percent": 34}, "interband_ε2": {"0.5 eV": 47, "0.75 eV": 26, "1 eV": 12, "1.25 eV": 6.4, "1.5 eV": 5.3, "2 eV": 11, "3 eV": 13, "5 eV": 7.4}, "colour_CIELAB": {"L*": 73, "a*": -5, "b*": -5, "C*": 7}, "sunlight_absorbed_by_an_opaque_piece_percent": 48, "daylight_through_a_10_nm_film_percent": 28, "width_of_hyperbolic_range_eV": 0.13, "absorption_of_a_small_sphere_in_water_um2_per_um3": {"400 to 700 nm": 14, "700 to 1350 nm": 10}, "mean_interband_ε2_from_800_to_2500_nm": 17}, "ground_state": {"method": "r²SCAN", "program": "dft", "energy_above_hull_meV_per_atom": 31, "magnetic_order": "none"}, "notes_on_the_results": {"notes": ["The free electrons' plasma energy is 4.35 eV (5.1 across c and 2.3 along c). The plasmon is given for light polarised across c, where the crystal conducts best. That polarisation's ε₁ first rises through zero at 1.62 eV, but with an ε₂ of 7.1 that is too damped to count as a plasmon. The lowest zero that is sharp, or has little loss, is the plasmon at 12.16 eV. By axis, the lowest plasmons are: none under 8 eV (a zero at 1.62 eV is too damped) across c and 1.14 eV along c.", "Up to 8 eV, the mean ε₂ of the transitions between bands has a local peak of 18 at 2.4 eV. For light polarised across c, the ε₂ of the transitions between bands is already over 1 at 0.3 eV, the lowest energy that is looked at, so no onset is given. A clear window, in which it stays under 1 just above the plasmon, is looked for only where the plasmon lies under 5 eV.", "At 633 nm, depending on the polarisation, it reflects 37% across c and 40% along c, a contrast of 2 points by the unrounded values.", "Between 0.5 and 5 eV, a small sphere of it in water absorbs with its most prominent peak at 1.53 eV, where its cross-section for each volume is 17 μm² per μm³ and ε is −2.9 + 7.0i for the polarisation that absorbs most. By 5 eV that cross-section has risen further, to 68. The sphere's plasmon needs ε₁ near −3.5 and a small ε₂.", "From 1.25 eV to 1.38 eV the crystal is hyperbolic: ε₁ is negative for one polarisation and positive for another, and in both larger in size than ε₂. The loss matters least at 1.29 eV, where ε is −12 + 8.8i across c and 4.5 + 3.4i along c. Its lower end is set by the positive ε₁, and just beyond it ε is 3.2 + 3.4i along c. Its upper end is set by the negative ε₁, and just beyond it ε is −7.7 + 7.9i across c."]}, "run_times": {"this_property": ["r²SCAN single point with independent-particle optics (10 atoms, 256 k-points, 128-point k-mesh for the optics, 158 bands, k·p interpolation between the k-points): 2.4 min on 4 vCPUs (AMD EPYC)."]}}